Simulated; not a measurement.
{"film": "amorphous In–Ga–Zn oxide (In:Ga:Zn = 2:1:2)", "defect": "none", "method": "Plane-wave PAW DFT in VASP 6.6.1, with the potentials In_d, Ga_d_GW, Zn, O and H, at 450 eV, in a periodic amorphous cell of about 72 metal atoms, made self-consistent at the one k-point (¼, ¼, ¼). Each run begins with a rough one in PBEsol, which in a charged cell gives a BRMIX warning, as it starts from neutral atoms. Every run is a single point at a structure that r²SCAN relaxed in our DFT code, in a cell that a learned potential had quenched. The O K edge is the absorption of X-rays by one O's 1s electron, in the dipole approximation, as the mean of three polarisations. The cell is made self-consistent, without spin, with a whole 1s electron or half of one taken from that O and from the cell, in the meta-GGA r²SCAN or LAK. With that density held, the empty levels are found at four special k-points. A line's energy is its level, plus the cost in total energy of the whole hole in the same functional, plus one constant for each method, which puts crystalline ZnO's highest peak at 537.6 eV, the median of seven published spectra, which span 1.1 eV. Lines are Gaussians, 1 eV wide at half height, and there are no vibrations or excitations of a second electron. Everything is for 528 to 548 eV. The edge is where the cross-section first reaches 0.25 Mb, the mean energy is weighted by it, and a peak is a maximum that stands out by 3% of the highest. An initial-state shift is the depth of r²SCAN's 1s level with no hole, less the mean in the perfect cell. The O were drawn at random. In, Ga and Zn count as bonded to O within 2.65, 2.35 and 2.5 Å, and to H within 2.45, 2.2 and 2.25, and H to O within 1.3.", "film's_making": "The film is modelled by 7 cubic, periodic and stoichiometric cells of 161 atoms, with no surface and no hydrogen of their own. A learned potential cooled each from a melt, at 10 K/ps from 1,900 to 700 K, at no pressure. 1 more of this film's cells was dropped for beginning to crystallise. r²SCAN relaxed the cells to zero pressure, though a cube keeps a shear stress of about 1 GPa, and aged them: it put a vacancy (neutral, and +2) or a proton at each O, or a hydride beside each metal atom, relaxed, undid that and relaxed again, and kept any form that was over 0.04 eV lower with no O–O or metal–metal bond. A wider search can still find lower ones. A sputtered or ALD film isn't made so, and its structure may differ.", "known_errors": "At three sites in r²SCAN with a whole hole, a 3×3×3 mesh in place of the four k-points changed the cross-section by 1% on average, and moved the edge and peaks by at most 0.1 eV, though a faint peak can come or go. No larger cell was tried, and no second code has repeated a spectrum.", "lab_check": "Six measured peaks of crystalline β-Ga₂O₃, In₂O₃ and Mg(OH)₂ were compared with our nearest ones. On the scale that we had fixed beforehand, from the highest peaks of ZnO and MgO, r²SCAN's with a whole hole were 1.0 eV off on average, or 30% of the peaks' spacing, which misses our bar of 15%. That matched different peaks of MgO, so after seeing the spectra we set the scale here on ZnO alone. On it the miss is 0.5 eV (15%) with a whole hole in either functional, which is no fresh test. Half a hole does as well on the oxides, but gives no separate first peak in the hydroxide. The heights weren't checked, and we found no measured spectrum of a film like these or of a defect.", "series": "O K edges: perfect cells of amorphous In–Ga–Zn oxide (In:Ga:Zn = 2:1:2)", "cell": {"name": "cell 5", "atoms": "In28 Ga14 Zn28 O91", "side_Å": 12.76, "film's_density_g/cm³": 6.03}, "atoms": [{"O": "atom 155", "neighbours_(and_how_many_O_each_metal_has)": "Zn at 1.92 Å (4 O), Zn at 1.95 Å (4 O), Zn at 1.96 Å (4 O), In at 2.13 Å (5 O)", "initial-state_shift_in_r²SCAN_eV": -0.43, "cross-section_in_Mb_at_every_0.5_eV_from_528_eV": {"r²SCAN, whole hole": "0.00 0.00 0.00 0.00 0.00 0.01 0.05 0.11 0.19 0.32 0.55 0.83 1.00 0.94 0.72 0.54 0.58 0.71 0.79 0.77 0.72 0.73 0.77 0.77 0.71 0.65 0.67 0.66 0.60 0.54 0.49 0.48 0.53 0.51 0.45 0.39 0.34 0.32 0.29 0.25 0.25"}, "peaks_in_eV_(and_Mb)": {"r²SCAN, whole hole": "534.1 (1.00), 537.1 (0.79), 539.2 (0.78), 544.1 (0.53)", "r²SCAN, half a hole": "534.2 (1.00), 539.1 (0.90), 540.9 (0.87), 543.9 (0.68)", "LAK, whole hole": "533.9 (0.95), 537.0 (0.75), 539.2 (0.73), 544.1 (0.53)"}, "edge_eV": {"r²SCAN, whole hole": 532.27, "r²SCAN, half a hole": 532.17, "LAK, whole hole": 532.17}, "mean_energy_eV": {"r²SCAN, whole hole": 539.01, "r²SCAN, half a hole": 539.32, "LAK, whole hole": 538.96}}, {"O": "atom 93", "neighbours_(and_how_many_O_each_metal_has)": "Ga at 1.83 Å (4 O), Ga at 1.93 Å (5 O), In at 2.30 Å (5 O), In at 2.58 Å (7 O)", "initial-state_shift_in_r²SCAN_eV": 0.23, "cross-section_in_Mb_at_every_0.5_eV_from_528_eV": {"r²SCAN, whole hole": "0.00 0.00 0.00 0.00 0.00 0.01 0.03 0.09 0.17 0.31 0.54 0.88 1.16 1.11 0.96 0.87 0.81 0.71 0.65 0.67 0.74 0.73 0.64 0.56 0.47 0.45 0.53 0.62 0.66 0.58 0.47 0.44 0.43 0.44 0.43 0.37 0.32 0.29 0.25 0.25 0.26"}, "peaks_in_eV_(and_Mb)": {"r²SCAN, whole hole": "534.1 (1.18), 538.2 (0.75), 541.9 (0.66)", "r²SCAN, half a hole": "534.2 (1.07), 535.6 (1.02), 537.9 (0.92), 541.7 (0.81)", "LAK, whole hole": "534.2 (1.14), 538.1 (0.70), 542.0 (0.65)"}, "edge_eV": {"r²SCAN, whole hole": 532.33, "r²SCAN, half a hole": 532.36, "LAK, whole hole": 532.3}, "mean_energy_eV": {"r²SCAN, whole hole": 538.67, "r²SCAN, half a hole": 539.0, "LAK, whole hole": 538.66}}, {"O": "atom 146", "neighbours_(and_how_many_O_each_metal_has)": "Ga at 1.86 Å (5 O), Zn at 2.01 Å (4 O), In at 2.08 Å (5 O)", "initial-state_shift_in_r²SCAN_eV": -0.25, "cross-section_in_Mb_at_every_0.5_eV_from_528_eV": {"r²SCAN, whole hole": "0.00 0.00 0.00 0.00 0.00 0.03 0.08 0.18 0.32 0.47 0.69 0.96 0.99 0.89 0.83 0.83 0.88 0.89 0.76 0.66 0.60 0.55 0.51 0.50 0.49 0.49 0.48 0.48 0.45 0.46 0.49 0.48 0.42 0.35 0.31 0.29 0.28 0.28 0.32 0.33 0.34"}, "peaks_in_eV_(and_Mb)": {"r²SCAN, whole hole": "533.8 (1.01), 536.3 (0.90), 543.2 (0.50)", "r²SCAN, half a hole": "534.8 (1.00), 536.2 (1.06), 542.8 (0.61)", "LAK, whole hole": "533.8 (0.99), 536.2 (0.88), 543.1 (0.49)"}, "edge_eV": {"r²SCAN, whole hole": 531.75, "r²SCAN, half a hole": 531.62, "LAK, whole hole": 531.7}, "mean_energy_eV": {"r²SCAN, whole hole": 538.4, "r²SCAN, half a hole": 538.64, "LAK, whole hole": 538.35}}, {"O": "atom 103", "neighbours_(and_how_many_O_each_metal_has)": "Ga at 1.87 Å (4 O), Zn at 2.04 Å (4 O), In at 2.14 Å (5 O), In at 2.38 Å (6 O)", "initial-state_shift_in_r²SCAN_eV": 0.68, "cross-section_in_Mb_at_every_0.5_eV_from_528_eV": {"r²SCAN, whole hole": "0.00 0.00 0.00 0.00 0.00 0.00 0.01 0.03 0.10 0.24 0.49 0.81 1.14 1.34 1.39 1.17 0.85 0.76 0.76 0.77 0.71 0.67 0.66 0.59 0.47 0.39 0.38 0.39 0.35 0.34 0.35 0.32 0.28 0.30 0.31 0.33 0.35 0.36 0.35 0.35 0.35"}, "peaks_in_eV_(and_Mb)": {"r²SCAN, whole hole": "534.9 (1.40)", "r²SCAN, half a hole": "535.1 (1.31), 537.1 (1.15)", "LAK, whole hole": "534.8 (1.40)"}, "edge_eV": {"r²SCAN, whole hole": 532.54, "r²SCAN, half a hole": 532.45, "LAK, whole hole": 532.52}, "mean_energy_eV": {"r²SCAN, whole hole": 538.37, "r²SCAN, half a hole": 538.63, "LAK, whole hole": 538.36}}, {"O": "atom 132", "neighbours_(and_how_many_O_each_metal_has)": "Zn at 1.96 Å (4 O), Zn at 2.09 Å (4 O), In at 2.18 Å (5 O), In at 2.20 Å (5 O)", "initial-state_shift_in_r²SCAN_eV": -0.1, "cross-section_in_Mb_at_every_0.5_eV_from_528_eV": {"r²SCAN, whole hole": "0.00 0.00 0.00 0.00 0.00 0.02 0.08 0.22 0.43 0.61 0.73 0.80 0.78 0.72 0.74 0.84 0.83 0.80 0.73 0.69 0.75 0.77 0.81 0.82 0.70 0.58 0.56 0.53 0.44 0.34 0.30 0.30 0.28 0.26 0.25 0.26 0.27 0.29 0.29 0.30 0.31"}, "peaks_in_eV_(and_Mb)": {"r²SCAN, whole hole": "533.6 (0.81), 535.7 (0.85), 539.3 (0.83)", "r²SCAN, half a hole": "533.4 (0.81), 536.0 (0.93), 539.3 (1.05)", "LAK, whole hole": "533.5 (0.76), 535.5 (0.82), 539.4 (0.79)"}, "edge_eV": {"r²SCAN, whole hole": 531.58, "r²SCAN, half a hole": 531.4, "LAK, whole hole": 531.52}, "mean_energy_eV": {"r²SCAN, whole hole": 538.26, "r²SCAN, half a hole": 538.48, "LAK, whole hole": 538.24}}, {"O": "atom 94", "neighbours_(and_how_many_O_each_metal_has)": "Zn at 1.94 Å (4 O), Zn at 1.95 Å (5 O), Zn at 1.96 Å (4 O), Zn at 2.02 Å (4 O)", "initial-state_shift_in_r²SCAN_eV": 0.16, "cross-section_in_Mb_at_every_0.5_eV_from_528_eV": {"r²SCAN, whole hole": "0.00 0.00 0.00 0.00 0.00 0.00 0.02 0.06 0.13 0.23 0.39 0.66 0.95 1.05 1.09 1.25 1.31 1.06 0.82 0.74 0.77 0.73 0.56 0.43 0.40 0.38 0.34 0.34 0.40 0.43 0.43 0.40 0.40 0.41 0.42 0.41 0.39 0.38 0.39 0.39 0.37"}, "peaks_in_eV_(and_Mb)": {"r²SCAN, whole hole": "535.8 (1.32), 542.6 (0.43)", "r²SCAN, half a hole": "535.8 (1.43), 538.0 (1.14), 542.6 (0.52)", "LAK, whole hole": "535.8 (1.22), 542.7 (0.42)"}, "edge_eV": {"r²SCAN, whole hole": 532.56, "r²SCAN, half a hole": 532.62, "LAK, whole hole": 532.41}, "mean_energy_eV": {"r²SCAN, whole hole": 538.71, "r²SCAN, half a hole": 538.99, "LAK, whole hole": 538.62}}, {"O": "atom 141", "neighbours_(and_how_many_O_each_metal_has)": "Zn at 2.04 Å (5 O), Zn at 2.04 Å (5 O), In at 2.11 Å (5 O), In at 2.13 Å (6 O)", "initial-state_shift_in_r²SCAN_eV": -0.05, "cross-section_in_Mb_at_every_0.5_eV_from_528_eV": {"r²SCAN, whole hole": "0.00 0.00 0.00 0.00 0.00 0.02 0.06 0.16 0.31 0.50 0.79 0.86 0.72 0.71 0.90 1.11 1.07 0.84 0.67 0.62 0.64 0.64 0.60 0.58 0.61 0.62 0.54 0.44 0.37 0.37 0.41 0.43 0.39 0.37 0.35 0.31 0.29 0.29 0.30 0.31 0.32"}, "peaks_in_eV_(and_Mb)": {"r²SCAN, whole hole": "533.3 (0.87), 535.7 (1.14), 540.3 (0.63), 543.3 (0.43)", "r²SCAN, half a hole": "533.2 (0.81), 535.8 (1.20), 540.2 (0.80), 543.0 (0.54)", "LAK, whole hole": "533.3 (0.87), 535.6 (1.13), 540.3 (0.59), 543.2 (0.42)"}, "edge_eV": {"r²SCAN, whole hole": 531.81, "r²SCAN, half a hole": 531.7, "LAK, whole hole": 531.77}, "mean_energy_eV": {"r²SCAN, whole hole": 538.41, "r²SCAN, half a hole": 538.63, "LAK, whole hole": 538.36}}, {"O": "atom 87", "neighbours_(and_how_many_O_each_metal_has)": "Zn at 2.09 Å (4 O), In at 2.22 Å (5 O), In at 2.23 Å (5 O), In at 2.34 Å (7 O)", "initial-state_shift_in_r²SCAN_eV": 0.27, "cross-section_in_Mb_at_every_0.5_eV_from_528_eV": {"r²SCAN, whole hole": "0.00 0.00 0.00 0.00 0.00 0.02 0.10 0.33 0.78 1.21 1.25 1.05 0.78 0.53 0.51 0.61 0.65 0.65 0.67 0.63 0.54 0.50 0.55 0.57 0.55 0.50 0.47 0.45 0.37 0.30 0.29 0.31 0.31 0.30 0.32 0.35 0.38 0.37 0.35 0.38 0.43"}, "peaks_in_eV_(and_Mb)": {"r²SCAN, whole hole": "532.8 (1.28), 537.1 (0.67), 539.5 (0.57)", "r²SCAN, half a hole": "533.1 (1.31), 536.6 (0.87), 539.2 (0.71)", "LAK, whole hole": "532.6 (1.23), 535.9 (0.64), 539.4 (0.53), 546.1 (0.38)"}, "edge_eV": {"r²SCAN, whole hole": 531.37, "r²SCAN, half a hole": 531.23, "LAK, whole hole": 531.27}, "mean_energy_eV": {"r²SCAN, whole hole": 538.0, "r²SCAN, half a hole": 538.05, "LAK, whole hole": 537.97}}], "mean_spectrum_of_those_atoms": {"cross-section_in_Mb_at_every_0.5_eV_from_528_eV": {"r²SCAN, whole hole": "0.00 0.00 0.00 0.00 0.00 0.01 0.05 0.15 0.30 0.49 0.68 0.86 0.94 0.91 0.89 0.90 0.87 0.80 0.73 0.69 0.68 0.66 0.64 0.60 0.55 0.51 0.50 0.49 0.46 0.42 0.40 0.40 0.38 0.37 0.36 0.34 0.33 0.32 0.32 0.32 0.33", "r²SCAN, half a hole": "0.00 0.00 0.00 0.00 0.01 0.04 0.10 0.19 0.32 0.48 0.65 0.80 0.86 0.89 0.94 1.00 1.01 0.96 0.90 0.88 0.87 0.83 0.80 0.76 0.70 0.67 0.65 0.61 0.56 0.53 0.52 0.49 0.46 0.45 0.42 0.39 0.38 0.37 0.37 0.37 0.37", "LAK, whole hole": "0.00 0.00 0.00 0.00 0.00 0.02 0.07 0.17 0.33 0.50 0.69 0.85 0.91 0.89 0.88 0.88 0.84 0.76 0.70 0.66 0.65 0.63 0.60 0.57 0.53 0.49 0.48 0.47 0.45 0.42 0.40 0.39 0.37 0.36 0.35 0.33 0.32 0.31 0.31 0.31 0.32"}, "peaks_in_eV_(and_Mb)": {"r²SCAN, whole hole": "534.0 (0.94)", "r²SCAN, half a hole": "535.8 (1.02)", "LAK, whole hole": "534.0 (0.91)"}, "edge_eV": {"r²SCAN, whole hole": 531.84, "r²SCAN, half a hole": 531.74, "LAK, whole hole": 531.77}, "mean_energy_eV": {"r²SCAN, whole hole": 538.48, "r²SCAN, half a hole": 538.72, "LAK, whole hole": 538.44}}, "run_times": ["r²SCAN ground state, with core levels and field gradients, in VASP (161 atoms): 564 s on 16 vCPUs (AMD EPYC).", "r²SCAN single point with a core hole, and its absorption at that density, in VASP, 8 runs (161 atoms): 1,696 to 6,009 s each on 16 vCPUs (AMD EPYC, Intel Xeon).", "r²SCAN single point with half a core hole, and its absorption at that density, in VASP, 8 runs (161 atoms): 2,111 to 5,070 s each on 16 vCPUs (AMD EPYC, Intel Xeon).", "LAK single point with a core hole, and its absorption at that density, in VASP, 8 runs (161 atoms): 1,744 to 3,224 s each on 16 vCPUs (AMD EPYC, Intel Xeon).", "LAK ground state, with core levels and field gradients, in VASP (161 atoms): 592 s on 16 vCPUs (Intel Xeon)."]}